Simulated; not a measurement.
{"subject": "A step of wet etching: the Si–N bond of Si(NH₂)₃–N(SiH₃)₂, attacked in water by HCl, with 3 further water molecules", "context": "The cluster is a free molecule that stands for one site of silicon nitride, with no lattice to hold it. The etchant is met in hydrochloric acid and the SC-2 clean. Clusters and etchants are crossed systematically, so this needn't be a workable etch, and one step's rate isn't a film's etch rate.", "cluster_smiles": "N[Si:1](N)(N)[N:2]([SiH3])[SiH3]", "etchant_smiles": "[ClH:3]", "numbered_atoms": "1 is the centre, 2 leaves it, and 3 or an atom like it attacks. Protons on N, O, S and halogens are free to move, so the names are of the starting forms.", "total_charge": 0, "method": {"search": "A learned potential (OrbMol-v2), with a correction for the solvent that we fitted to DFT, searched at random for the complexes, intermediates and saddles, with protons passing directly or by way of the other molecules. It kept only paths on which the named etchant breaks the named bond, though a water may bind the centre too, and which leave the cluster's other bonds whole. So an attack by another of the molecules, on another bond or on a capping group may be faster. Most of that search ran on a quicker network that we taught to copy the potential, which then refined the lowest. All structures are closed shells, so no path by way of radicals, or of the solid's own electrons and holes, was searched.", "structures_and_vibrations": "B3LYP-D4 in PySCF, in a C-PCM continuum of water with SMD's radii (but at least 2 Å for metals), then converged the lowest candidates, followed each saddle downhill to both its ends by relaxations in short steps, and gave the vibrations, by differences of its forces. Its basis is def2-SVP on H to F, and def2-TZVP on heavier atoms without the main groups' f functions, with diffuse functions on N, chalcogens and halogens. Every structure, vibration and energy here is from DFT or beyond. ", "energies": "Final energies are single points by PySCF, in the def2-TZVPD basis with density fitting, in SMD's continuum of water at 25 °C, with SMD18's radii for Br and I and at least 2 Å for each metal. Elements past Kr have def2's scalar-relativistic core potentials, and there is no other relativity, no spin–orbit coupling and no counterpoise correction. The second continuum is C-PCM, with 1.2 times the van der Waals radii (1.32 Å for H, and at least 2.4 Å for metals) and no surface tensions. The values in a vacuum are on the same structures. There most ions with two or more negative charges don't bind their last electrons, which only the basis holds in. CCSD(T) is a composite estimate of its basis limit in a vacuum, with ωB97M-V's solvation energy added: Hartree–Fock in quadruple zeta, MP2's correlation extrapolated from triple and quadruple zeta (both by PySCF), and Psi4's DLPNO-CCSD(T) less its local MP2 in triple zeta, with its normal cut-offs, but for a tight one on pairs and looser ones on triples. The bases are jun-cc-pV(n+d)Z for H, B to F and Al to Cl, cc-pwCVnZ for the d block, and aug-cc-pwCVnZ less its highest diffuse shell for the heavier p block, with core potentials from Cu on. The d block's outer cores and the heavier p block's d shells are correlated, and other cores are frozen. On 14 small reactions of ours, the local approximation was 0.014 eV (0.6% of their mean size) from canonical CCSD(T) on average, and at most 0.04 eV (3%), and bound every complex a little too weakly.", "charges_and_bond_orders": "Charges, Wiberg's bond orders (both in intrinsic atomic orbitals) and frontier levels are ωB97M-V's in SMD. Atoms are numbered by their lines in that point's own structure, and angles are in degrees.", "free_energies": "A free energy adds to each method's energy the zero-point and thermal terms of a rigid rotor and harmonic oscillator, with Grimme's free-rotor entropy for soft modes, at 1 mol/L. Each state is the lowest arrangement that was found for it, with no symmetry number or entropy of conformers, so values are for one bond. Changes of conformer and of hydrogen bonds, the moves of protons away from an intermediate's centre or within the reactants' and products' complexes, and a metal's uptake of water are all taken to be fast.", "barriers_and_rates": "The barrier is the largest rise in free energy along the path, from the separate reactants, their complex, or any intermediate that is reached before that rise's top. B3LYP-D4, with estimated thermal terms, judges which minima off the path are so reached. But where such a minimum seemed deep enough to raise the barrier, and its way in lay within about 30 kJ/mol of that top, ωB97M-V at 25 °C settles it for all methods. Every method's barrier is along the path that is lowest by ωB97M-V, which needn't be its own lowest. Rates are Eyring's, with no tunnelling or recrossing. The continuum is that of pure water at 25 °C at every temperature, which is a rough stand-in for a hot or concentrated bath, and its own entropy is counted in the energy. Bringing molecules together costs a gas's entropy here, so a barrier from the separate reactants probably grows too fast with temperature, by roughly 15 kJ/mol in 100 K, and these rates give no reliable activation energy. One sort of minimum off the path doesn't count towards the barrier: one with another of the molecules on its centre, if breaking the named bond from there was found to be clearly easier than returning to the path."}, "known_errors": "These calculations missed their check against measurements, in every method. On 31 measured rates of molecules in water, ωB97M-V's barriers are 13 kJ/mol (17%) off on average, which is over a hundredfold in rate. It orders 49 of 53 clearly different pairs of molecules' rates rightly, but its differences are about as far off as the measured ones are large. Against 19 etch rates of Si, Ge and their compounds, each taken as one site's barrier, it's 27 kJ/mol (30%) off, and orders only 16 of 21 clear pairs rightly, so it doesn't predict selectivities. Its 22 activation energies are 30 kJ/mol (51%) too low on average. No molecule tested an oxidation, fluoride's attack on Si, or any bond of Si or Ge but Si–O, and nothing tested HfO₂, ZrO₂, a low-k film or any III–V compound but AlN. For Si–N bonds, ωB97M-V's barriers are 38 kJ/mol (40%) too low on average against six etch rates of silicon nitride, and they wrongly make it faster than silica in dilute HF. In our own tests, three new searches in place of the one, with an earlier and less thorough way of following them up, moved 102 barriers by 4 kJ/mol (6%) on average, 13 of them by over 10, and by at most 26. Converging and vibrating the structures again in a triple-zeta basis on every atom moved 21 smaller cases' barriers by 1.2 kJ/mol (1.4%) on average, and by at most 4. The forces leave out the grid's response. Adding it, on a finer grid, moved 34 structures' free energies by 0.3 kJ/mol on average (0.4% of a typical barrier), and by at most 3.", "separate_reactants": {"about": "The zero of every level is the cluster alone at 1 mol/L, and the etchant together with its waters at 1 mol/L, each in the continuum. That leaves out the coming together of Cl⁻ and H₃O⁺ from a dilute bath, whose free energy is +22 kJ/mol by ωB97M-V at 1 mol/L, from three waters round each.", "cluster": {"centre": "Si2", "centre's_charge": 1.73, "centre's_neighbours": [{"atoms": "Si2–N5", "group": "N(Si)(Si), which leaves", "length_ang": 1.753, "bond_order": 0.69, "charge": -1.33, "hydrogen_bonds_accepted": 0}, {"atoms": "Si2–N1", "group": "NH₂", "length_ang": 1.714, "bond_order": 0.82, "charge": -1.05, "hydrogen_bonds_accepted": 0, "angle_from_the_leaving_atom": 118}, {"atoms": "Si2–N3", "group": "NH₂", "length_ang": 1.719, "bond_order": 0.8, "charge": -1.04, "hydrogen_bonds_accepted": 0, "angle_from_the_leaving_atom": 104}, {"atoms": "Si2–N4", "group": "NH₂", "length_ang": 1.718, "bond_order": 0.8, "charge": -1.04, "hydrogen_bonds_accepted": 0, "angle_from_the_leaving_atom": 104}], "highest_filled_eV": -9.353, "lowest_empty_eV": 0.843}, "etchant_with_its_waters": {"molecules": "Cl⁻ + H₃O⁺ + 2 H₂O", "highest_filled_eV": -9.665}}, "mechanism": "direct: no adduct of the new group was found to lie on the path", "lowest_path_found": [{"point": "the reactants' complex", "molecules": "Si₃H₁₃N₄⁺ + Cl⁻ + 3 H₂O", "free_energy_at_25_C_kJ_per_mol": {"ωB97M-V": -26.7, "PBE0-D3(BJ)": -31.4, "r²SCAN-D4": -24.6, "LC-ωPBE-D3(BJ)": -29.9, "ωB97M-V in C-PCM": -31.3}, "energy_without_thermal_terms_by_ωB97M-V_kJ_per_mol": -84.0, "centre": "Si2", "centre's_charge": 1.76, "centre's_neighbours": [{"atoms": "Si2–N5", "group": "N(Si)(Si), which leaves", "length_ang": 1.717, "bond_order": 0.78, "charge": -1.33, "hydrogen_bonds_accepted": 0}, {"atoms": "Si2–N1", "group": "NH₂", "length_ang": 1.714, "bond_order": 0.8, "charge": -1.01, "hydrogen_bonds_accepted": 1, "angle_from_the_leaving_atom": 114}, {"atoms": "Si2–N3", "group": "NH₃", "length_ang": 1.824, "bond_order": 0.58, "charge": -0.8, "hydrogen_bonds_accepted": 0, "angle_from_the_leaving_atom": 109}, {"atoms": "Si2–N4", "group": "NH₂", "length_ang": 1.686, "bond_order": 0.89, "charge": -1.04, "hydrogen_bonds_accepted": 0, "angle_from_the_leaving_atom": 110}]}, {"point": "saddle 1", "what": "Between the two ends of its descents, Si2–Cl8 forms and Si2–N5 breaks.", "unstable_mode_per_cm": "187i", "that_mode_mostly_changes": ["Si2–N5"], "free_energy_at_25_C_kJ_per_mol": {"ωB97M-V": 55.7, "PBE0-D3(BJ)": 59.9, "r²SCAN-D4": 64.7, "LC-ωPBE-D3(BJ)": 54.8, "ωB97M-V in C-PCM": 62.3}, "energy_without_thermal_terms_by_ωB97M-V_kJ_per_mol": 2.0, "centre": "Si2", "centre's_charge": 1.61, "centre's_neighbours": [{"atoms": "Si2–N5", "group": "NH(Si)(Si), which leaves", "length_ang": 2.398, "bond_order": 0.21, "charge": -1.15, "hydrogen_bonds_accepted": 0}, {"atoms": "Si2–N1", "group": "NH₂", "length_ang": 1.74, "bond_order": 0.77, "charge": -0.99, "hydrogen_bonds_accepted": 1, "angle_from_the_leaving_atom": 84}, {"atoms": "Si2–N3", "group": "NH₂", "length_ang": 1.72, "bond_order": 0.78, "charge": -1.02, "hydrogen_bonds_accepted": 0, "angle_from_the_leaving_atom": 82}, {"atoms": "Si2–N4", "group": "NH₂", "length_ang": 1.705, "bond_order": 0.85, "charge": -1.02, "hydrogen_bonds_accepted": 0, "angle_from_the_leaving_atom": 86}, {"atoms": "Si2–Cl8", "group": "Cl", "length_ang": 2.249, "bond_order": 0.63, "charge": -0.5, "hydrogen_bonds_accepted": 1, "angle_from_the_leaving_atom": 178}]}, {"point": "the products' complex", "molecules": "SiH₈N₃OCl + Si₂H₇N + 2 H₂O", "free_energy_at_25_C_kJ_per_mol": {"ωB97M-V": -39.4, "PBE0-D3(BJ)": -36.9, "r²SCAN-D4": -36.8, "LC-ωPBE-D3(BJ)": -40.6, "ωB97M-V in C-PCM": -39.2}, "energy_without_thermal_terms_by_ωB97M-V_kJ_per_mol": -99.8, "centre": "Si2", "centre's_charge": 1.67, "centre's_neighbours": [{"atoms": "Si2–N5", "group": "NH(Si)(Si), which leaves", "length_ang": 3.747, "bond_order": 0, "charge": -1.19, "hydrogen_bonds_accepted": 0}, {"atoms": "Si2–N1", "group": "NH₂", "length_ang": 1.724, "bond_order": 0.8, "charge": -1.02, "hydrogen_bonds_accepted": 1}, {"atoms": "Si2–N3", "group": "NH₂", "length_ang": 1.742, "bond_order": 0.76, "charge": -1.0, "hydrogen_bonds_accepted": 1}, {"atoms": "Si2–N4", "group": "NH₃", "length_ang": 1.926, "bond_order": 0.47, "charge": -0.77, "hydrogen_bonds_accepted": 0}, {"atoms": "Si2–Cl8", "group": "Cl", "length_ang": 2.412, "bond_order": 0.47, "charge": -0.62, "hydrogen_bonds_accepted": 0}, {"atoms": "Si2–O11", "group": "OH", "length_ang": 1.667, "bond_order": 0.72, "charge": -0.91, "hydrogen_bonds_accepted": 0}]}], "barrier": {"at_25_C_kJ_per_mol": {"ωB97M-V": 82.4, "PBE0-D3(BJ)": 91.3, "r²SCAN-D4": 89.2, "LC-ωPBE-D3(BJ)": 84.7, "ωB97M-V in C-PCM": 93.6}, "range_over_the_methods_kJ_per_mol": 11.2, "that_range_as_percent_of_ωB97M-V's_barrier": 14, "by_ωB97M-V_it_runs": "from the reactants' complex to saddle 1", "its_parts_by_ωB97M-V_kJ_per_mol": {"energy_in_a_vacuum": 46.2, "the_continuum": 39.7, "zero_point_energy": -5.9, "thermal_enthalpy": -0.1, "minus_T_times_entropy": 2.4}, "the_same_rise_by_the_structures'_B3LYP-D4_kJ_per_mol": 106.1}, "rates": [{"celsius": 25, "barrier_by_ωB97M-V_kJ_per_mol": 82.4, "log10_of_the_rate_per_second_with_1_mol_per_L_of_etchant_with_its_parts_together": {"ωB97M-V": -1.6, "PBE0-D3(BJ)": -3.2, "r²SCAN-D4": -2.8, "LC-ωPBE-D3(BJ)": -2.0, "ωB97M-V in C-PCM": -3.6}}, {"celsius": 80, "barrier_by_ωB97M-V_kJ_per_mol": 82.5, "log10_of_the_rate_per_second_with_1_mol_per_L_of_etchant_with_its_parts_together": {"ωB97M-V": 0.7, "PBE0-D3(BJ)": -0.6, "r²SCAN-D4": -0.3, "LC-ωPBE-D3(BJ)": 0.3, "ωB97M-V in C-PCM": -1.0}}], "other_minima": [{"point": "intermediate 1", "what": "an adduct", "molecules": "Si₃H₁₇N₄O₂⁺ + Cl⁻ + H₂O", "free_energy_at_25_C_kJ_per_mol": {"ωB97M-V": -109.2, "PBE0-D3(BJ)": -102.6, "r²SCAN-D4": -106.6, "LC-ωPBE-D3(BJ)": -113.5, "ωB97M-V in C-PCM": -112.7}, "energy_without_thermal_terms_by_ωB97M-V_kJ_per_mol": -194.8, "centre": "Si2", "centre's_charge": 1.73, "centre's_neighbours": [{"atoms": "Si2–N5", "group": "N(Si)(Si), which leaves", "length_ang": 1.819, "bond_order": 0.61, "charge": -1.32, "hydrogen_bonds_accepted": 0}, {"atoms": "Si2–N1", "group": "NH₃", "length_ang": 1.982, "bond_order": 0.44, "charge": -0.74, "hydrogen_bonds_accepted": 0, "angle_from_the_leaving_atom": 91}, {"atoms": "Si2–N3", "group": "NH₃", "length_ang": 2.022, "bond_order": 0.43, "charge": -0.75, "hydrogen_bonds_accepted": 0, "angle_from_the_leaving_atom": 178}, {"atoms": "Si2–N4", "group": "NH₃", "length_ang": 1.96, "bond_order": 0.45, "charge": -0.75, "hydrogen_bonds_accepted": 0, "angle_from_the_leaving_atom": 92}, {"atoms": "Si2–O9", "group": "OH", "length_ang": 1.719, "bond_order": 0.62, "charge": -0.94, "hydrogen_bonds_accepted": 0, "angle_from_the_leaving_atom": 92}, {"atoms": "Si2–O11", "group": "OH", "length_ang": 1.738, "bond_order": 0.59, "charge": -0.92, "hydrogen_bonds_accepted": 0, "angle_from_the_leaving_atom": 93}]}], "net_reaction": {"about": "That bond's reaction with the neutral reagent, between separate molecules in the continuum with no explicit water, each at 1 mol/L but for water, which is pure. Against eight measured equilibria, ωB97M-V's net reactions are 28 kJ/mol (109%) too favourable for the four in which HF replaces a borate's OH, and 6 (47%) off on average for the rest.", "smiles": "Cl + N[Si](N)(N)N([SiH3])[SiH3] >> N[Si](N)(N)Cl + [SiH3]N[SiH3]", "free_energy_at_25_C_kJ_per_mol": {"ωB97M-V": -44.9, "PBE0-D3(BJ)": -46.8, "r²SCAN-D4": -48.2, "LC-ωPBE-D3(BJ)": -40.6, "CCSD(T)": -43.8, "ωB97M-V in C-PCM": -42.6}, "energy_without_thermal_terms_by_ωB97M-V_kJ_per_mol": -30.4}, "other_saddles_or_held_points": {"about": "These are the structures' own B3LYP-D4 energies, with no thermal terms, above the reactants' complex. None is on the paths above.", "list": [{"between": ["an adduct", "an adduct"], "is_a_saddle": true, "energy_kJ_per_mol": 44.6, "changing_bonds_ang": ["Si–Cl 2.75"]}, {"between": ["intermediate 1", "an adduct"], "is_a_saddle": true, "energy_kJ_per_mol": 48.4, "changing_bonds_ang": ["Si–O 2.16", "N–H 1.35", "O–H 1.17"]}, {"between": ["the reactants' complex", "an adduct"], "is_a_saddle": true, "energy_kJ_per_mol": 71.9, "changing_bonds_ang": ["Si–O 1.86", "N–H 1.40", "O–H 1.17", "O–H 1.25", "O–H 1.14"]}, {"between": ["an adduct", "an adduct"], "is_a_saddle": true, "energy_kJ_per_mol": 103.7, "changing_bonds_ang": ["Si–Cl 2.43", "N–H 1.18", "O–H 1.38"]}, {"between": ["the products' complex", "an adduct"], "is_a_saddle": true, "energy_kJ_per_mol": 108.0, "changing_bonds_ang": ["Si–N 2.45", "Si–Cl 2.34", "N–H 1.09"]}, {"between": ["the products' complex", "an adduct"], "is_a_saddle": true, "energy_kJ_per_mol": 109.9, "changing_bonds_ang": ["Si–N 2.77", "Si–Cl 2.31", "N–H 2.01"]}, {"between": ["the products' complex", "an adduct"], "is_a_saddle": true, "energy_kJ_per_mol": 128.4, "changing_bonds_ang": ["Si–N 2.52", "Si–Cl 2.25", "N–H 1.07"]}]}, "starts_in_the_search": 8578, "doubts": ["Some of these results are doubtful; see the notes after them."], "series": ["Si–N(SiH₃)₂, with NH₂ or OH on the centre, in which what changes is the number of OH groups on the centre", "Si–N(SiH₃)₂, with NH₂ or F on the centre, in which what changes is the number of F groups on the centre", "Si(NH₂)₃ bound to N, in which what changes is the group that leaves", "Si(NH₂)₃ bound to SiH₃ through a bridge, in which what changes is the bridge", "Si(NH₂)₃–N(SiH₃)₂ with each etchant"], "structures_ang": {"the separate cluster": ["N 1.807 -1.118 0.863", "Si 0.476 -0.040 0.820", "N 1.180 1.517 1.002", "N -0.638 -0.689 1.956", "N -0.447 0.081 -0.665", "Si -1.771 -1.019 -0.920", "Si 0.114 1.170 -1.901", "H 1.645 -2.122 0.871", "H 2.655 -0.896 0.346", "H 0.599 2.352 0.958", "H 1.931 1.647 1.678", "H -1.552 -0.261 2.090", "H -0.289 -1.055 2.839", "H -2.937 -0.713 -0.053", "H -2.219 -0.906 -2.331", "H -1.373 -2.428 -0.673", "H -0.627 0.890 -3.157", "H -0.118 2.595 -1.552", "H 1.563 0.993 -2.170"], "the reactants' complex": ["N -0.935 1.114 -0.242", "Si -0.693 -0.580 -0.333", "N 1.125 -0.696 -0.248", "N -1.095 -1.323 -1.792", "N -1.369 -1.452 0.983", "Si -1.363 -3.206 0.933", "Si -2.111 -0.582 2.311", "Cl 1.949 -0.281 -3.294", "O 2.570 3.257 -0.400", "O 0.736 2.408 -2.224", "O 2.051 1.325 1.451", "H -0.560 1.635 0.553", "H -1.860 1.473 -0.480", "H 1.541 -0.534 -1.199", "H 1.454 -1.619 0.058", "H -0.563 -1.124 -2.639", "H -2.034 -1.660 -1.989", "H -2.519 -3.740 0.172", "H -1.421 -3.727 2.318", "H -0.111 -3.663 0.283", "H -3.280 0.208 1.853", "H -2.564 -1.580 3.307", "H -1.140 0.344 2.943", "H 1.913 3.010 -1.103", "H 2.277 2.067 0.832", "H 2.332 4.158 -0.134", "H 1.153 1.627 -2.660", "H 0.103 1.998 -1.587", "H 2.875 1.126 1.921", "H 1.540 0.018 0.405"], "saddle 1": ["N -0.124 1.054 1.339", "Si -0.808 1.048 -0.261", "N -1.449 -0.467 -0.764", "N -0.420 2.214 -1.444", "N 1.259 0.001 -0.880", "Si 2.680 1.046 -0.889", "Si 0.925 -0.953 -2.341", "Cl -2.705 2.073 0.380", "O 1.402 -2.197 1.110", "O -3.535 -0.695 2.148", "O -0.802 -1.328 2.567", "H -0.552 -0.431 2.192", "H -0.517 1.766 1.954", "H -2.388 -0.463 -1.160", "H -1.360 -1.249 -0.116", "H 0.179 2.026 -2.240", "H -1.082 2.957 -1.647", "H 2.632 1.943 0.289", "H 2.653 1.834 -2.142", "H 3.932 0.252 -0.838", "H 0.427 -2.298 -1.996", "H 2.229 -1.125 -3.047", "H 0.038 -0.228 -3.272", "H 0.890 1.090 1.424", "H 0.601 -2.031 1.659", "H 1.200 -3.002 0.610", "H 1.323 -0.682 -0.099", "H -3.415 0.114 1.620", "H -0.595 -1.280 3.513", "H -2.616 -0.990 2.329"], "the products' complex": ["N -1.772 1.103 -0.597", "Si -0.347 0.429 -1.295", "N 0.597 -0.784 -0.477", "N 0.765 1.845 -0.610", "N -1.822 -0.496 2.023", "Si -0.836 0.206 3.248", "Si -2.377 -2.117 1.844", "Cl -1.700 -1.337 -2.226", "O 2.901 -1.223 -1.987", "O 3.524 1.393 -1.430", "O 0.147 0.834 -2.835", "H -2.681 0.809 -0.943", "H -1.787 2.086 -0.327", "H 2.062 -1.144 -1.447", "H 0.149 -1.691 -0.362", "H 1.759 1.721 -0.889", "H 0.476 2.759 -0.973", "H -0.872 -0.673 4.444", "H -1.326 1.561 3.618", "H 0.585 0.364 2.825", "H -3.666 -2.135 1.106", "H -2.568 -2.704 3.194", "H -1.432 -2.998 1.100", "H 3.722 1.857 -2.257", "H 3.448 -1.870 -1.515", "H 1.008 -0.508 0.416", "H -1.870 0.068 1.157", "H 3.406 0.445 -1.689", "H 0.747 1.921 0.412", "H -0.240 0.279 -3.528"], "intermediate 1": ["N 0.362 0.989 -2.025", "Si -0.143 -0.040 -0.408", "N -1.977 0.792 -0.595", "N -0.761 -1.041 1.159", "N 1.527 -0.750 -0.291", "Si 2.645 -0.007 0.792", "Si 1.903 -2.148 -1.226", "Cl -3.736 0.027 2.096", "O 0.289 1.321 0.549", "O -1.383 1.997 2.699", "O -0.732 -1.359 -1.374", "H 1.081 1.673 -1.773", "H 0.771 0.387 -2.745", "H -1.924 1.814 -0.607", "H -2.620 0.555 0.181", "H -1.721 -0.838 1.490", "H -0.143 -0.877 1.959", "H 2.174 0.046 2.203", "H 3.885 -0.838 0.820", "H 3.090 1.356 0.399", "H 3.353 -2.455 -1.060", "H 1.698 -1.956 -2.688", "H 1.180 -3.385 -0.823", "H -0.296 1.567 1.297", "H -2.189 1.440 2.577", "H -2.460 0.508 -1.452", "H -1.701 2.910 2.630", "H -0.387 1.518 -2.483", "H -0.727 -2.044 0.963", "H -1.058 -1.160 -2.260"]}, "notes_on_the_results": {"doubts": ["A side branch leads to intermediate 1, with another of the molecules bound to the centre. By a scan on the learned potential, with ωB97M-V's energy at its top, breaking the named bond from there, or one like it, is easier than returning to the path. That rival reaction may well be the main one, and the barrier leaves its branch out."]}, "run_times": ["search by a learned potential (OrbMol-v2) plus a model of solvation (30 atoms): 916 s on 32 vCPUs (AMD EPYC).", "convergence of saddles, with the descents to their ends, by B3LYP-D4 in C-PCM water, in PySCF, 8 runs (30 atoms): 561 to 1,417 s each on 16 vCPUs (AMD EPYC).", "relaxation of the lowest candidates by B3LYP-D4 in C-PCM water, in PySCF, 3 runs (30 atoms): 436 to 838 s each on 16 vCPUs (AMD EPYC, Intel Xeon).", "vibrations by B3LYP-D4 in C-PCM water, in PySCF, 4 runs (30 atoms): 633 to 823 s each on 32 vCPUs (AMD EPYC, Intel Xeon).", "def2-TZVPD single points in PySCF, in four functionals in SMD water, and in ωB97M-V also in C-PCM and a vacuum, 12 runs (2 to 30 atoms): 9 to 1,299 s each on 4 vCPUs (AMD EPYC, Intel Xeon).", "search by a learned potential (OrbMol-v2) plus a model of solvation, 3 runs (11 to 19 atoms): 23 to 350 s each on 16 vCPUs (AMD EPYC).", "relaxation of the lowest candidates by B3LYP-D4 in C-PCM water, in PySCF (19 atoms): 196 s on 8 vCPUs (AMD EPYC).", "vibrations by B3LYP-D4 in C-PCM water, in PySCF (19 atoms): 234 s on 16 vCPUs (AMD EPYC).", "relaxation of the lowest candidates by B3LYP-D4 in C-PCM water, in PySCF, 4 runs (2 to 11 atoms): 16 to 324 s each on 4 vCPUs (AMD EPYC).", "vibrations by B3LYP-D4 in C-PCM water, in PySCF, 4 runs (2 to 11 atoms): 7 to 186 s each on 4 vCPUs (AMD EPYC).", "search by a learned potential (OrbMol-v2) plus a model of solvation, 2 runs (2 to 10 atoms): 9 to 133 s each on 4 vCPUs (AMD EPYC)."]}